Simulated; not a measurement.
{"formula": "PbCl2", "space_group": "Pnma", "property": "band gap", "method": {"name": "HSE06, without phonons or spin–orbit coupling, but for the values that name the coupling", "program": "dft", "known_error": "In our tests on ten halides of Tl or Pb, HSE06 without spin–orbit coupling missed the measured gap by 0.3 eV on average, either way."}, "notes": ["HSE06's band edges were sought on its k-mesh, at points where the ground state's bands lie at or near their edges, and where its own levels pointed to a narrower gap. So a place that symmetry doesn't fix is usually taken from those bands, and is only rough.", "The change that spin–orbit coupling makes to the gap is from HSE06 made self-consistent with it.", "In our tests on five halides of Tl or Pb, HSE06's gap with the coupling was 0.4 to 1.0 eV narrower than the measured one.", "Coordinates of k are in the reciprocal axes of the conventional cell."], "values": {"band_gap_eV": 4.81, "gap_type": "indirect", "valence_top_at": "zone-boundary point k = (0, 0.5, 0)", "conduction_bottom_at": "near k = (0.36, 0.26, 0.02)", "least_direct_gap_eV": 4.97, "least_direct_gap_at": "near k = (0.33, 0.31, 0)", "band_gap_with_spin_orbit_eV": 4.14, "least_direct_gap_with_spin_orbit_eV": 4.3}, "measured": ["The measured band gap is 4.86 eV, at an unstated temperature, from optical spectra, on microcrystals embedded in NaCl, taken here to be of the form with space group Pnma (Zaldo et al., The Journal of Chemical Physics, 1985).", "A measured gap includes the effects of vibrations and of spin–orbit coupling, which usually narrow it, and an optical one is lower again by the exciton's binding. Where the gap is indirect, a value that isn't said to be direct or indirect may be the lowest direct gap.", "Measured: band gap 4.88 eV (orthorhombic, 298 K).", "Measured: band gap 4.86 eV (orthorhombic, 5 K, from n=1 and n=2 excitons, assumed hydrogenic, exciton series)."], "structure": {"cell": {"a": 7.564, "b": 4.52, "c": 9.05}, "sites": [["Pb", "4c", 0.2382, 0.25, 0.0966], ["Cl", "4c", 0.0207, 0.25, 0.8382], ["Cl", "4c", 0.1422, 0.25, 0.4247]], "relaxed_in": "r²SCAN+rVV10", "starting_structure": "a measured one from the Crystallography Open Database"}, "ground_state": {"method": "r²SCAN+rVV10", "program": "dft", "energy_above_hull_meV_per_atom": 0, "band_gap_eV": 4.25, "band_gap_with_spin_orbit_eV": 3.55, "magnetic_order": "none"}, "run_times": {"this_property": ["HSE06 single point with band energies, 2 runs (12 atoms): 19 s (18 k-points, bands at 4 k-points) and 20 s (16 k-points, bands at 9 k-points) on 16 vCPUs (AMD EPYC).", "HSE06+SOC single point with band energies (12 atoms, 18 k-points, bands at 4 k-points): 2.1 min on 16 vCPUs (AMD EPYC).", "Together these used 44 vCPU-minutes."]}}